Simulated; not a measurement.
{"material": "NiZnSb", "structure_type": "space group F-43m", "space_group": "F-43m (216)", "method": "Plane-wave PAW DFT, on a perfect, fully ordered crystal. r²SCAN, PBEsol and RPBE each relaxed it at 0 K within its space group, and searched its primitive cell for a lower electronic or magnetic state. Each keeps its own lattice. The main method is r²SCAN, whose lattice and moments any further method takes, with no such search. Spin–orbit coupling is left out unless it's named. The linearised Boltzmann equation was solved with harmonic phonons and their couplings from density-functional perturbation theory. It leaves out thermal expansion, anharmonicity, defects, and scattering by other electrons or by spins. A mean resistivity is that of the mean conductivity. A mean free path is the Fermi surface's ρλ over the resistivity, unless it's weighted by the current.", "lab_check": "This method missed its lab check. At room temperature the main method differed from the measured phonon-limited resistivities of 10 compounds by a factor of 1.6 on average (7 too low). Studies of one compound can differ by 70%. It differed from 16 less certain values, most of which include defects' resistance, by a factor of 1.9 on average (15 too low).", "conventional_cell_by_method": {"r²SCAN": {"a_A": 5.882}, "PBEsol": {"a_A": 5.854}, "RPBE": {"a_A": 6.0163}}, "primitive_cell_in_r²SCAN": {"vectors_A": [[0.0, 2.941, 2.941], [2.941, 0.0, 2.941], [2.941, 2.941, 0.0]], "fractional_sites": [["Ni", 0.0, 0.0, 0.0], ["Zn", 0.25, 0.25, 0.25], ["Sb", 0.75, 0.75, 0.75]]}, "by_method": {"r²SCAN": {"resistivity_uohm_cm": {"295 K": 7.69, "373 K": 9.88, "673 K": 18.2}, "at_295_K": {"mean_free_path_nm": 12.8, "current_weighted_mean_free_path_nm": 13.5}, "on_the_0_K_Fermi_surface": {"electron_phonon_coupling": 0.32, "transport_coupling": 0.315, "log_mean_phonon_meV": 14.3, "squared_plasma_energy_eV2": 45.9}}, "PBEsol": {"resistivity_uohm_cm": {"295 K": 7.63, "373 K": 9.8, "673 K": 18.0}, "at_295_K": {"mean_free_path_nm": 12.8, "current_weighted_mean_free_path_nm": 13.4}, "on_the_0_K_Fermi_surface": {"electron_phonon_coupling": 0.307, "transport_coupling": 0.306, "log_mean_phonon_meV": 14.1, "squared_plasma_energy_eV2": 45.2}}, "RPBE": {"resistivity_uohm_cm": {"295 K": 10.2, "373 K": 13.1, "673 K": 23.8}, "at_295_K": {"mean_free_path_nm": 10.2, "current_weighted_mean_free_path_nm": 10.9}, "on_the_0_K_Fermi_surface": {"electron_phonon_coupling": 0.353, "transport_coupling": 0.35, "log_mean_phonon_meV": 12.9, "squared_plasma_energy_eV2": 38.9}}, "r²SCAN with spin–orbit coupling": {"resistivity_uohm_cm": {"295 K": 8.01, "373 K": 10.3, "673 K": 18.9}, "at_295_K": {"mean_free_path_nm": 12.5, "current_weighted_mean_free_path_nm": 13.2}, "on_the_0_K_Fermi_surface": {"electron_phonon_coupling": 0.323, "transport_coupling": 0.316, "log_mean_phonon_meV": 14.3, "squared_plasma_energy_eV2": 44.2}}}, "mean_resistivity_at_295_K": {"range_across_methods_as_percent_of_their_mean": 31.0, "over_copper's_in_the_same_functional": {"r²SCAN": 4.64, "PBEsol": 4.71, "RPBE": 5.49, "r²SCAN with spin–orbit coupling": 4.83}}, "convergence_in_r²SCAN_at_295_K": {"meshes": {"electrons": [16, 16, 16], "phonons": [4, 4, 4], "scattering": [16, 16, 16]}, "compared_with": {"electrons": [24, 24, 24], "phonons": [6, 6, 6], "scattering": [24, 24, 24]}, "largest_change_of_the_resistivity_along_an_axis_percent": 0.0}, "run_times": ["r²SCAN relaxation of the crystal, with a search for lower electronic states, in the DFT code (3 atoms): 29 s on 32 vCPUs (Intel Xeon).", "PBEsol relaxation of the crystal, with a search for lower electronic states, in the DFT code (3 atoms): 20 s on 32 vCPUs (Intel Xeon).", "RPBE relaxation of the crystal, with a search for lower electronic states, in the DFT code (3 atoms): 18 s on 32 vCPUs (AMD EPYC).", "r²SCAN phonons and phonon-limited resistivity, in the DFT code, 2 runs (3 atoms): 137 to 207 s each on 32 vCPUs (AMD EPYC).", "PBEsol phonons and phonon-limited resistivity, in the DFT code, 2 runs (3 atoms): 175 to 244 s each on 32 vCPUs (AMD EPYC, Intel Xeon).", "RPBE phonons and phonon-limited resistivity, in the DFT code, 2 runs (3 atoms): 122 to 148 s each on 32 vCPUs (AMD EPYC).", "r²SCAN with spin–orbit coupling phonons and phonon-limited resistivity, in the DFT code, 2 runs (3 atoms): 1,331 to 1,909 s each on 32 vCPUs (AMD EPYC 9755).", "r²SCAN phonons and phonon-limited resistivity, in the DFT code (3 atoms): 102 s on one H100."]}